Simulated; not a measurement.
{"material": "amorphous SiO₂/largely crystalline HfO₂ with an oxide layer of 75% Ga and 25% Te", "family": "dipole layers between amorphous silica and largely crystalline hafnia", "design": {"dopant": "Te", "codopant": "Ga", "share": 75}, "added_cations_1e14_per_cm2": {"Ga": 5.44, "Te": 1.81}, "method": "Learned potentials made this structure. NEP89 quenched the two films, and PET-MAD relaxed them, and then, with every mass set to 25 u, melted the middle of the stack at 5000 K, held it at 3200 K for 4.5 ps, cooled it to 1400 K in 9 ps and then to 100 K, and relaxed it. r²SCAN at 500 eV (PAW, Γ point, dipole correction) then relaxed it for up to 12 steps, towards 0.12 eV/Å. Atoms tagged 0 stayed where the potentials put them, and those tagged 2 moved as one body. The undoped stacks' and crystalline oxides' values were calculated beforehand in the DFT code, with the same PAW files. A threshold shift is the vacuum step of a blank, which is the same stack with a layer of HfO₂, less this stack's.", "check_against_measurements": "This method missed its check: for six elements, differences between mean shifts were 0.32 V off, where 0.25 was allowed and predicting no change gives 0.44. That supports a large change's direction, and not its size. The other quantities are unchecked. No measured shift was compared for Ga. No measured shift was compared for Te.", "limits": "There is no silicon channel, gate metal or fixed charge, and the layer was put at the interface by hand. The potentials have no explicit long-range electrostatics. PET-MAD's energies favour large dipoles more than r²SCAN's do, so it probably exaggerates differences between layers. The slab's free faces can set its gap. The melt's height is fixed by an assumed volume for each oxide, which the added thickness mostly repeats.", "note": "This is one small glass. Its step scatters from glass to glass by 0.6 to 1.2 V, depending on the layer, so only the mean of many is a prediction. A state's shares are as the DFT code divides it among the atoms, and another division would give other shares.", "zero_of_the_shifts": "The blank only adds HfO₂ to HfO₂, which should shift nothing, yet its vacuum step lies 0.26 ± 0.05 V from that of the stack with no layer, for an unknown cause. So the zero of these shifts is unsure by about that much, and those from the blank were mostly more negative than the measured ones. This layer's mean shift is negative from the blank and positive from the stack with no layer, so the calculation doesn't show which way it moves a threshold.", "threshold_shift_of_all_cells_V": {"mean": -0.071, "standard_error": 0.067, "cells": 128, "mean_from_the_stack_with_no_layer": 0.193}, "r2SCAN": {"vacuum_step_hafnia_less_silica_eV": 0.494, "slab_gap_eV": 3.405, "highest_filled_state_shares": {"O": 0.95, "Si": 0.0, "Hf": 0.05, "Ga": 0.0, "Te": 0.0}, "lowest_empty_state_shares": {"O": 0.58, "Si": 0.18, "Hf": 0.06, "Ga": 0.16, "Te": 0.02}, "threshold_shift_V": -2.316, "largest_force_left_eV_per_angstrom": 0.043, "dopants": {"Ga": {"effective_coordination_number": 3.86, "oxygen_bond_angstrom": 1.84, "share_of_its_oxygens_on_Si": 0.43, "share_of_its_oxygens_on_Hf": 0.61}, "Te": {"effective_coordination_number": 2.96, "oxygen_bond_angstrom": 1.875, "share_of_its_oxygens_on_Si": 0.0, "share_of_its_oxygens_on_Hf": 1.0}}, "Si_O_Si_bridges": 43, "oxygens_on_one_Si": 10, "O_O_bonds": 0}, "structure_from_the_learned_potentials": {"cell_angstrom": [10.5, 10.5, 29.0], "elements": "O O Si O O O O O O Si Si Si Si O O Si O Si O O O Si Si O O Si O O Si O O O O Si O Si Si O O Si O O O O O O O O Si O O O Si O O O O Si Si Si Si O Si Si O O O O O Si O O Hf O O Hf O Hf Hf O O O Hf Hf O O Hf O Hf O Hf O O O Hf O Hf O O O O O Hf O O O O O O O O O O O O O O O O Hf O O Hf Hf O O O Hf O O Hf Hf O O O Hf O O Hf Hf O Hf Hf Hf O O O Ga Ga Ga O O O O O Te O Ga O O O O Te Ga Ga", "tags": "110010010100100011101110111010101001111001101001011001010110000100111010212121212121211122222212111112212222111211112111111211222211222212212122111111111111111111111", "positions_angstrom": [[1.463, 7.57, 14.131], [4.465, 8.209, 9.953], [0.344, 5.976, 6.224], [9.718, 9.804, 5.413], [7.33, 1.287, 14.365], [4.152, 6.838, 7.911], [7.251, 0.693, 5.297], [9.145, 0.842, 11.456], [0.529, 8.757, 7.532], [6.81, 9.229, 11.172], [0.458, 9.596, 8.904], [3.5, 6.407, 6.484], [4.819, 5.78, 13.322], [6.832, 5.11, 6.774], [0.654, 3.058, 7.956], [5.507, 4.121, 6.643], [6.875, 10.126, 9.838], [9.566, 9.786, 11.406], [10.113, 2.61, 13.114], [6.113, 8.684, 7.917], [2.727, 1.984, 9.385], [9.229, 4.979, 10.391], [1.689, 5.388, 10.718], [4.323, 5.068, 6.028], [0.282, 9.224, 12.268], [3.584, 1.986, 10.772], [4.108, 4.335, 13.096], [5.189, 3.599, 8.151], [1.121, 2.028, 9.106], [5.562, 2.706, 5.771], [9.187, 6.056, 11.632], [8.28, 10.356, 7.501], [5.762, 9.512, 12.319], [6.818, 10.139, 8.184], [4.544, 0.043, 5.381], [4.538, 4.294, 9.52], [2.639, 3.641, 13.066], [6.655, 7.544, 10.99], [9.664, 9.316, 9.841], [5.759, 1.071, 5.934], [3.595, 9.379, 7.532], [5.428, 5.587, 9.919], [8.814, 3.519, 10.968], [9.48, 6.137, 7.154], [2.966, 4.885, 9.824], [8.721, 3.647, 7.505], [3.735, 7.748, 5.522], [1.784, 9.266, 9.767], [0.486, 8.895, 5.898], [0.52, 2.346, 10.558], [0.303, 5.05, 9.927], [1.92, 6.02, 6.702], [4.563, 8.34, 8.336], [7.403, 9.478, 15.48], [1.916, 9.595, 5.453], [8.174, 5.46, 9.25], [0.292, 7.362, 5.328], [5.129, 6.937, 10.725], [4.367, 10.333, 12.584], [8.717, 0.44, 6.029], [3.476, 9.358, 5.903], [0.119, 4.393, 5.746], [10.071, 3.192, 6.74], [9.778, 2.332, 11.604], [9.642, 1.796, 6.028], [0.574, 0.648, 8.528], [4.295, 6.713, 12.066], [4.742, 3.101, 10.573], [3.118, 9.321, 12.656], [8.234, 5.179, 7.642], [8.221, 9.019, 11.954], [5.866, 0.78, 7.53], [6.649, 5.897, 22.176], [10.168, 3.076, 19.356], [4.901, 7.01, 21.885], [5.818, 0.156, 15.556], [6.648, 4.524, 23.648], [8.603, 4.159, 19.567], [1.402, 3.233, 23.276], [6.599, 5.493, 19.873], [3.151, 4.524, 23.647], [4.888, 6.734, 17.706], [8.401, 8.484, 23.272], [1.597, 9.966, 19.502], [1.403, 9.739, 21.689], [4.391, 6.296, 14.746], [8.234, 9.803, 19.585], [8.717, 0.104, 17.74], [3.149, 5.897, 22.174], [3.15, 9.774, 23.648], [10.15, 0.65, 22.172], [10.15, 4.527, 23.649], [3.151, 2.083, 23.703], [6.651, 7.333, 23.701], [10.372, 6.601, 18.354], [1.402, 4.488, 21.692], [8.608, 5.771, 15.689], [6.377, 8.584, 19.356], [6.717, 0.536, 20.076], [2.056, 3.306, 14.485], [4.614, 0.687, 13.914], [8.399, 4.488, 21.693], [8.401, 3.233, 23.276], [9.833, 5.778, 20.071], [10.151, 2.085, 23.7], [3.15, 7.333, 23.699], [4.901, 1.762, 21.886], [10.151, 7.336, 23.7], [4.694, 9.046, 15.628], [1.502, 6.894, 11.32], [8.851, 7.059, 13.959], [8.399, 9.738, 21.688], [7.007, 6.929, 16.288], [8.642, 8.113, 18.422], [10.303, 5.044, 14.581], [3.222, 0.604, 20.089], [8.4, 7.013, 21.884], [2.361, 7.975, 16.616], [5.631, 2.381, 15.987], [4.911, 10.126, 19.462], [1.034, 8.061, 19.053], [7.751, 4.03, 15.243], [9.0, 9.054, 16.432], [6.65, 0.648, 22.175], [7.756, 2.702, 18.412], [1.188, 0.574, 17.962], [10.15, 9.776, 23.642], [1.402, 8.484, 23.272], [4.9, 9.735, 21.691], [1.402, 1.765, 21.885], [6.853, 6.891, 18.403], [10.047, 1.692, 17.962], [4.901, 4.486, 21.69], [6.651, 2.083, 23.702], [6.651, 9.774, 23.647], [4.901, 8.481, 23.274], [1.488, 5.683, 17.894], [8.4, 1.764, 21.884], [3.15, 0.648, 22.176], [0.215, 6.426, 13.24], [1.4, 7.013, 21.883], [2.893, 6.993, 18.381], [10.15, 5.899, 22.176], [4.901, 3.232, 23.274], [8.513, 5.428, 17.844], [10.179, 2.594, 16.278], [2.718, 2.378, 12.072], [0.248, 3.194, 14.719], [6.061, 2.319, 17.876], [7.74, 6.847, 12.508], [3.468, 5.849, 19.973], [5.495, 0.494, 17.66], [1.598, 4.714, 12.258], [3.432, 8.848, 19.06], [6.434, 5.724, 13.117], [6.505, 2.933, 14.364], [4.794, 3.25, 18.723], [5.17, 7.363, 15.954], [9.874, 7.175, 16.407], [0.155, 9.653, 15.53], [10.076, 0.179, 20.018], [4.261, 0.593, 11.133], [1.963, 9.086, 15.201], [1.894, 8.735, 11.47], [4.813, 4.621, 19.803]]}, "structure_after_r2SCAN": {"cell_angstrom": [10.5, 10.5, 29.0], "elements": "O O Si O O O O O O Si Si Si Si O O Si O Si O O O Si Si O O Si O O Si O O O O Si O Si Si O O Si O O O O O O O O Si O O O Si O O O O Si Si Si Si O Si Si O O O O O Si O O Hf O O Hf O Hf Hf O O O Hf Hf O O Hf O Hf O Hf O O O Hf O Hf O O O O O Hf O O O O O O O O O O O O O O O O Hf O O Hf Hf O O O Hf O O Hf Hf O O O Hf O O Hf Hf O Hf Hf Hf O O O Ga Ga Ga O O O O O Te O Ga O O O O Te Ga Ga", "tags": "110010010100100011101110111010101001111001101001011001010110000100111010212121212121211122222212111112212222111211112111111211222211222212212122111111111111111111111", "positions_angstrom": [[1.514, 7.626, 14.102], [4.467, 8.21, 9.947], [0.344, 5.976, 6.224], [9.718, 9.804, 5.413], [7.373, 1.31, 14.298], [4.152, 6.838, 7.911], [7.251, 0.693, 5.297], [9.172, 0.863, 11.433], [0.529, 8.757, 7.532], [6.828, 9.234, 11.169], [0.458, 9.596, 8.904], [3.5, 6.407, 6.484], [4.859, 5.774, 13.29], [6.832, 5.11, 6.774], [0.654, 3.058, 7.956], [5.507, 4.121, 6.643], [6.883, 10.135, 9.83], [9.577, 9.804, 11.398], [10.138, 2.644, 13.1], [6.113, 8.684, 7.917], [2.743, 1.976, 9.362], [9.254, 4.999, 10.386], [1.702, 5.398, 10.705], [4.323, 5.068, 6.028], [0.297, 9.235, 12.242], [3.612, 1.982, 10.747], [4.111, 4.356, 13.04], [5.189, 3.599, 8.151], [1.136, 2.026, 9.104], [5.562, 2.706, 5.771], [9.218, 6.081, 11.613], [8.28, 10.356, 7.501], [5.771, 9.508, 12.307], [6.818, 10.139, 8.184], [4.544, 0.043, 5.381], [4.548, 4.303, 9.526], [2.657, 3.638, 13.036], [6.68, 7.559, 10.965], [9.66, 9.318, 9.829], [5.759, 1.071, 5.934], [3.595, 9.379, 7.532], [5.433, 5.599, 9.92], [8.844, 3.535, 10.948], [9.48, 6.137, 7.154], [2.974, 4.88, 9.806], [8.721, 3.647, 7.505], [3.735, 7.748, 5.522], [1.787, 9.261, 9.753], [0.486, 8.895, 5.898], [0.548, 2.355, 10.552], [0.32, 5.068, 9.902], [1.92, 6.02, 6.702], [4.563, 8.34, 8.336], [7.485, 9.517, 15.489], [1.916, 9.595, 5.453], [8.187, 5.463, 9.242], [0.292, 7.362, 5.328], [5.151, 6.954, 10.732], [4.395, 10.358, 12.569], [8.717, 0.44, 6.029], [3.476, 9.358, 5.903], [0.119, 4.393, 5.746], [10.071, 3.192, 6.74], [9.802, 2.352, 11.596], [9.642, 1.796, 6.028], [0.574, 0.648, 8.528], [4.313, 6.749, 12.072], [4.768, 3.101, 10.558], [3.13, 9.366, 12.632], [8.234, 5.179, 7.642], [8.236, 9.044, 11.952], [5.866, 0.78, 7.53], [6.774, 5.955, 22.155], [10.306, 3.125, 19.338], [5.025, 7.069, 21.864], [5.9, 0.178, 15.528], [6.773, 4.582, 23.627], [8.741, 4.189, 19.569], [1.527, 3.292, 23.255], [6.706, 5.543, 19.843], [3.276, 4.583, 23.626], [4.991, 6.802, 17.672], [8.526, 8.542, 23.251], [1.721, 10.018, 19.489], [1.528, 9.797, 21.668], [4.52, 6.248, 14.751], [8.347, 9.84, 19.57], [8.832, 0.128, 17.724], [3.274, 5.955, 22.152], [3.275, 9.832, 23.627], [10.275, 0.709, 22.151], [10.275, 4.585, 23.628], [3.276, 2.142, 23.682], [6.776, 7.392, 23.68], [10.485, 6.655, 18.336], [1.527, 4.546, 21.671], [8.708, 5.76, 15.731], [6.49, 8.614, 19.346], [6.836, 0.578, 20.042], [2.095, 3.283, 14.455], [4.659, 0.73, 13.88], [8.524, 4.547, 21.672], [8.526, 3.291, 23.254], [9.942, 5.825, 20.041], [10.275, 2.144, 23.679], [3.274, 7.391, 23.677], [5.025, 1.82, 21.864], [10.275, 7.394, 23.679], [4.798, 9.051, 15.512], [1.53, 6.903, 11.302], [8.896, 7.062, 13.946], [8.524, 9.796, 21.667], [7.111, 6.93, 16.251], [8.739, 8.143, 18.397], [10.408, 5.074, 14.586], [3.348, 0.65, 20.06], [8.525, 7.071, 21.863], [2.449, 8.024, 16.581], [5.76, 2.423, 15.986], [5.023, 10.149, 19.464], [1.139, 8.11, 19.03], [7.873, 4.048, 15.114], [9.088, 9.077, 16.424], [6.775, 0.706, 22.154], [7.878, 2.742, 18.408], [1.311, 0.593, 17.922], [10.274, 9.835, 23.62], [1.526, 8.542, 23.251], [5.025, 9.793, 21.67], [1.527, 1.823, 21.864], [6.946, 6.928, 18.388], [10.168, 1.71, 17.976], [5.026, 4.544, 21.669], [6.776, 2.142, 23.68], [6.776, 9.833, 23.626], [5.026, 8.539, 23.253], [1.595, 5.733, 17.864], [8.525, 1.822, 21.863], [3.275, 0.706, 22.155], [0.26, 6.46, 13.247], [1.525, 7.072, 21.862], [3.0, 7.033, 18.364], [10.274, 5.957, 22.155], [5.026, 3.291, 23.253], [8.624, 5.45, 17.819], [10.234, 2.607, 16.273], [2.746, 2.373, 12.043], [0.29, 3.21, 14.714], [6.193, 2.32, 17.88], [7.777, 6.842, 12.517], [3.594, 5.896, 19.941], [5.616, 0.498, 17.626], [1.613, 4.707, 12.229], [3.537, 8.893, 19.031], [6.46, 5.692, 12.997], [6.565, 2.958, 14.345], [4.938, 3.275, 18.714], [5.285, 7.382, 15.911], [9.972, 7.2, 16.371], [0.233, 9.69, 15.508], [10.192, 0.248, 19.981], [4.299, 0.593, 11.098], [2.029, 9.134, 15.19], [1.914, 8.741, 11.465], [4.928, 4.647, 19.792]]}, "run_times": ["melt and quench of 2 cells with the learned potential PET-MAD, 64 runs (165 atoms): 2,039 to 6,008 s each on 4 vCPUs (AMD EPYC, Intel Xeon).", "r²SCAN relaxation, 128 runs (165 atoms): 120 to 684 s each on 16 vCPUs (AMD EPYC, Intel Xeon).", "HSE06 single point, 4 runs (165 atoms): 611 to 783 s each on 16 vCPUs (AMD EPYC)."]}